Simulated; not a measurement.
{"material": "Al0.75Sc0.25N with Si on 6.25% of the cation sites and compensating vacancies on 2.08% of the cation sites, as a (0001) film at +1% biaxial strain", "series": ["Al0.75Sc0.25N with 3 X on cation sites and 1 cation vacancy, in a cell of 48 formula units, as a film at +1% strain: the element X changes", "Al0.75Sc0.25N with 3 Si on cation sites and 1 cation vacancy, in a cell of 48 formula units, as a film: the strain changes"], "method": "Plane-wave PAW DFT in our DFT code, with static nuclei, in a neutral periodic cell of 48 formula units, Al32Sc12Si3N48. Structures were searched with the learned potential PET-MAD, which also proposed the steps, and relaxed on r²SCAN+rVV10's forces at the k-point (¼, ¼, ¼). Values in r²SCAN, PBEsol and LDA are each relaxed again in that functional, on its own lattice, and HSE06's are single points on the r²SCAN+rVV10 structures. Energies, gaps and charges are taken on four k-points that include Γ, after a search for lower electronic states, which also tries spin in the main method, and in the others if the gap is narrow. A gap is between the last filled and the first empty level there, a defect's included. The smooth cutoff is centred at 570 eV, or 510 eV in HSE06. The film is a bulk cell with no surfaces, whose plane is held at this strain from the same composition's stress-free wurtzite phase (positive is tensile). Its height is free. The cations are in one fixed quasi-random arrangement. Coordinations are Hoppe's effective ones, with their weighted bond lengths. The dopants' and vacancies' sites aren't searched again in the reversed state, so it can differ in energy. Uniform reversal is a climbing elastic band on which the columns of atoms along c are held in step. The atoms are otherwise free. A barrier is its top over the starting state. That top wasn't tested for a second unstable direction, so a lower way may lie beside it. The polarisation is half the charge that a reversal moves along c, by Berry phases. Those phases, and the images' and the reversed state's energies, are at (¼, ¼, ¼). The steepest slope is the field along c at which the band's own path would run downhill throughout. Nothing is relaxed in a field, so it only estimates the intrinsic coercive field. Real films switch by nuclei and moving walls, at lower fields. The free path holds no atoms, and its barrier depends on the cell's size. It was searched with PET-MAD, on which its way between the saddles rests. The other methods have only the saddle that is highest in the main one.", "known_errors": ["The checks against measurements give mean differences, for r²SCAN+rVV10 unless another method is named. Our marks were set beforehand. A value's is in brackets, and changes between compositions or stresses have to be within 50% of their size, with 80% going the right way.", "The polarisation, against the remanent one of AlScN, AlBN, AlYN, AlGdN, GaScN and ZnMgO films: 7% off on 15 values (mark 10%); the changes are 37% off; 6 of 6 go the right way. This met our marks.", "The steepest slope of a uniform reversal's energy against its polarisation, in stress-free cells, against alloy films' coercive fields: 4.0 times as large on 9 values (mark 50%). This missed our marks. In clamped AlScN it's 6 times. Films switch by nuclei and moving walls.", "That slope's relative changes, against those of coercive fields: the changes are 39% off; 12 of 14 go the right way. This met our marks.", "Barriers have no measured values. Other dopants weren't checked, nor the effects of vacancies.", "VASP's r²SCAN+rVV10 differs by 1% on 6 barriers (of 228 meV per formula unit on average).", "In undoped crystals, on 24 barriers (of 409 meV per formula unit on average), the differences from the RPA are 3% for r²SCAN+rVV10, 4% for r²SCAN, 8% for PBEsol, 4% for LDA and 2% for HSE06.", "The free path is searched twice, the second time harder, and the lower sound one is kept. ", "Our DFT code warns that the Berry phases' mesh is coarse, but 2×2×4 k-points changed 7 polarisations by 0.2% at most.", "Another quasi-random arrangement of the dopants changed 12 uniform barriers by 4% on average, and 19 meV per formula unit at most."], "starting_state": {"r²SCAN+rVV10": {"a_A": 3.244, "c_A": 4.942, "c_over_a": 1.523, "mean_u": 0.3972, "least_and_most_buckling_of_a_column_A": [0.03, 0.68], "volume_per_cation_site_A3": 22.52, "by_element": {"Al": {"coordination": 3.9, "bond_A": 1.905, "bader_charge_e": 2.49}, "Sc": {"coordination": 4.1, "bond_A": 2.086, "bader_charge_e": 1.9}, "Si": {"coordination": 3.8, "bond_A": 1.777, "bader_charge_e": 3.13}, "N": {"coordination": 3.6, "bond_A": 1.92, "bader_charge_e": -2.33}}, "mean_stress_in_the_plane_GPa": 3.4}, "gap_eV": {"r²SCAN+rVV10": 3.09, "HSE06": 3.97}}, "uniform_reversal": {"by the layered hexagonal structure": {"motion": "Each buckled layer flattens, and buckles the other way.", "barrier_meV_per_formula_unit": {"r²SCAN+rVV10": 225.9, "r²SCAN": 235.5, "PBEsol": 186.8, "LDA": 182.2, "HSE06": 226.0}, "polarisation_uC_per_cm2": {"r²SCAN+rVV10": 110.9, "r²SCAN": 111.4, "PBEsol": 109.3, "LDA": 110.0}, "steepest_slope_as_a_field_there_and_back_MV_per_cm": {"r²SCAN+rVV10": [22.9, 23.8], "r²SCAN": [23.5, 24.6], "PBEsol": [19.5, 20.1], "LDA": [19.6, 20.1]}, "reversed_state's_energy_meV_per_formula_unit": {"r²SCAN+rVV10": -0.2, "r²SCAN": 0.0, "PBEsol": -0.6, "LDA": -0.8}, "r²SCAN+rVV10": {"anions'_mean_travel_against_the_cations_A": 1.025, "effective_charge_of_an_anion_over_that_travel_e": -3.04, "images": {"charge_switched_uC_per_cm2": [0.0, 6.6, 16.5, 30.7, 50.9, 77.7, 110.7, 143.8, 170.3, 190.6, 205.1, 215.1, 221.8], "energy_meV_per_formula_unit": [0.0, 8.9, 37.3, 83.0, 141.1, 198.4, 225.6, 199.1, 145.3, 88.9, 41.5, 10.3, -0.2], "largest_force_left_eV_per_A": 0.03}}, "top": {"r²SCAN+rVV10": {"a_A": 3.244, "c_A": 4.441, "c_over_a": 1.369, "mean_u": 0.5002, "least_and_most_buckling_of_a_column_A": [-0.03, 0.05], "volume_per_cation_site_A3": 20.24, "by_element": {"Al": {"coordination": 3.7, "bond_A": 1.875, "bader_charge_e": 2.52}, "Sc": {"coordination": 4.5, "bond_A": 2.051, "bader_charge_e": 1.86}, "Si": {"coordination": 3.3, "bond_A": 1.72, "bader_charge_e": 3.15}, "N": {"coordination": 3.6, "bond_A": 1.893, "bader_charge_e": -2.34}}, "mean_stress_in_the_plane_GPa": -19.0}, "gap_eV": {"r²SCAN+rVV10": 2.22, "HSE06": 3.04}}}}, "lowest_free_path_found": {"search": "PET-MAD relaxed 10 paths, towards 1 reversed state. The one that was kept, by its r²SCAN+rVV10 top, began as the route by the layered hexagonal structure, taken by single columns. It has 17 high summits in PET-MAD, of which r²SCAN+rVV10 refined 1.", "barrier_meV_per_formula_unit": {"r²SCAN+rVV10": 63.4, "r²SCAN": 61.9, "PBEsol": 59.9, "LDA": 61.5, "HSE06": 61.3}, "r²SCAN+rVV10": {"barrier_eV_per_cell": 3.04, "barrier_over_the_lowest_uniform_one": 0.28, "columns_at_the_top": {"under a fifth of the way": 16, "on their way": 1, "over four fifths of the way": 7}}, "top": {"r²SCAN+rVV10": {"a_A": 3.244, "c_A": 4.946, "c_over_a": 1.524, "mean_u": 0.4672, "least_and_most_buckling_of_a_column_A": [-0.59, 0.68], "volume_per_cation_site_A3": 22.54, "by_element": {"Al": {"coordination": 3.9, "bond_A": 1.896, "bader_charge_e": 2.5}, "Sc": {"coordination": 4.1, "bond_A": 2.083, "bader_charge_e": 1.9}, "Si": {"coordination": 3.8, "bond_A": 1.768, "bader_charge_e": 3.14}, "N": {"coordination": 3.6, "bond_A": 1.911, "bader_charge_e": -2.33}}, "mean_stress_in_the_plane_GPa": 1.1}, "gap_eV": {"r²SCAN+rVV10": 3.19, "HSE06": 4.1}}}, "changes": {"from": "Al0.75Sc0.25N with Si on 6.25% of the cation sites and compensating vacancies on 2.08% of the cation sites, as a (0001) film at 0% biaxial strain", "the barrier to uniform reversal by the layered hexagonal structure, in meV per formula unit": {"r²SCAN+rVV10": -59.4, "r²SCAN": -58.5, "PBEsol": -57.9, "LDA": -60.1, "HSE06": -58.9, "methods_agree_on_the_sign": "yes"}, "the barrier on the lowest free path found, in meV per formula unit": {"r²SCAN+rVV10": -7.8, "r²SCAN": -7.6, "PBEsol": -7.4, "LDA": -7.8, "HSE06": -7.4, "methods_agree_on_the_sign": "yes"}, "the polarisation that reverses by the layered hexagonal structure, in μC/cm²": {"r²SCAN+rVV10": -5.7, "r²SCAN": -5.5, "PBEsol": -6.1, "LDA": -6.5, "methods_agree_on_the_sign": "yes"}}, "r²SCAN+rVV10_structure_at_the_top_by_the_layered_hexagonal_structure": {"cell_A": [[9.733, 0.0, 0.0], [0.0, 11.239, 0.0], [0.0, 0.0, 8.882]], "fractional_positions": {"Al": "0.9956 0.0060 0.9706; 0.1544 0.2540 0.9724; 0.9979 0.1633 0.2262; 0.1634 0.4162 0.2196; 0.9956 0.0014 0.4775; 0.1550 0.2512 0.4762; 0.9908 0.1702 0.7221; 0.1575 0.4154 0.7235; 0.9940 0.4978 0.9696; 0.1600 0.9195 0.2268; 0.9968 0.5006 0.4744; 0.1613 0.7503 0.4798; 0.9938 0.6624 0.7189; 0.1600 0.9191 0.7215; 0.3249 0.1705 0.2295; 0.5041 0.2496 0.4584; 0.3352 0.4965 0.9857; 0.5065 0.7419 0.9672; 0.5028 0.9218 0.2275; 0.5061 0.7492 0.4774; 0.5082 0.9136 0.7212; 0.8306 0.2533 0.9797; 0.6671 0.1574 0.2333; 0.6742 0.9977 0.4779; 0.8308 0.2479 0.4677; 0.6705 0.1672 0.7196; 0.8340 0.7461 0.9596; 0.8421 0.9161 0.2284; 0.6631 0.4950 0.4334; 0.8359 0.7495 0.4852; 0.6767 0.6613 0.7167; 0.8377 0.9159 0.7198", "Sc": "0.1581 0.7509 0.9668; 0.3347 0.0017 0.9763; 0.5017 0.2676 0.0123; 0.3339 0.9987 0.4747; 0.3305 0.1733 0.7257; 0.5137 0.4186 0.7208; 0.3330 0.6660 0.2209; 0.3388 0.4866 0.4504; 0.3338 0.6642 0.7203; 0.6746 0.9982 0.9727; 0.8426 0.4122 0.2290; 0.6740 0.6756 0.2278", "Si": "0.0025 0.6707 0.2267; 0.8333 0.4178 0.7149; 0.6662 0.5020 0.0085", "N": "0.9997 0.0028 0.2258; 0.1549 0.2511 0.2240; 0.9936 0.1648 0.4783; 0.1487 0.4118 0.4697; 0.9969 0.0053 0.7226; 0.1458 0.2561 0.7251; 0.9909 0.1699 0.9704; 0.1577 0.4187 0.9742; 0.0103 0.5197 0.2239; 0.1470 0.7543 0.2263; 0.9986 0.6637 0.4781; 0.1516 0.9123 0.4738; 0.9882 0.4945 0.7212; 0.1495 0.7542 0.7204; 0.9855 0.6561 0.9685; 0.1537 0.9257 0.9742; 0.3300 0.9989 0.2270; 0.5006 0.2275 0.2383; 0.3255 0.1805 0.4729; 0.5189 0.4095 0.4858; 0.3343 0.9870 0.7231; 0.5117 0.2435 0.7202; 0.3200 0.1805 0.9810; 0.5144 0.4430 0.9605; 0.3267 0.4897 0.2146; 0.5018 0.7633 0.2248; 0.3329 0.6763 0.4721; 0.5157 0.9119 0.4792; 0.3199 0.4893 0.7280; 0.5196 0.7484 0.7207; 0.3411 0.6631 0.9713; 0.5049 0.9021 0.9696; 0.6743 0.9930 0.2295; 0.8317 0.2352 0.2283; 0.6710 0.1618 0.4789; 0.8330 0.4159 0.4701; 0.6746 0.0002 0.7210; 0.8312 0.2639 0.7207; 0.6737 0.1738 0.9737; 0.8242 0.4202 0.9735; 0.6684 0.4990 0.2142; 0.8590 0.7538 0.2273; 0.6719 0.6618 0.4711; 0.8366 0.9133 0.4765; 0.6979 0.5044 0.7277; 0.8347 0.7507 0.7187; 0.6735 0.6574 0.9726; 0.8490 0.9055 0.9718"}}, "run_times": ["one route's r²SCAN+rVV10 relaxations and elastic bands in our DFT code, with starts and steps from PET-MAD (95 atoms): 741 s on 4 vCPUs (AMD EPYC).", "a search for paths with PET-MAD, and its r²SCAN+rVV10 saddles in our DFT code (95 atoms): 2,432 s on 8 vCPUs (AMD EPYC).", "a search for paths with PET-MAD, and its r²SCAN+rVV10 saddles in our DFT code (95 atoms): 3,417 s on 16 vCPUs (AMD EPYC).", "r²SCAN+rVV10 single points in our DFT code, with a search for lower electronic states and Bader charges (95 atoms): 157 s on 16 vCPUs (AMD EPYC).", "the phases, bands and saddle relaxed again in r²SCAN, in our DFT code, with steps from PET-MAD (95 atoms): 362 s on 8 vCPUs (AMD EPYC 9755).", "r²SCAN single points in our DFT code, with a search for lower electronic states (95 atoms): 179 s on 8 vCPUs (AMD EPYC 9755).", "the phases, bands and saddle relaxed again in PBEsol, in our DFT code, with steps from PET-MAD (95 atoms): 320 s on 8 vCPUs (AMD EPYC 9755).", "PBEsol single points in our DFT code, with a search for lower electronic states (95 atoms): 45 s on 8 vCPUs (AMD EPYC 9755).", "the phases, bands and saddle relaxed again in LDA, in our DFT code, with steps from PET-MAD (95 atoms): 350 s on 8 vCPUs (AMD EPYC 9755).", "LDA single points in our DFT code, with a search for lower electronic states (95 atoms): 57 s on 8 vCPUs (AMD EPYC 9755).", "HSE06 single points in our DFT code, with a search for lower electronic states (95 atoms): 28 s on one H100.", "r²SCAN+rVV10 single points in our DFT code, with a search for lower electronic states and Berry phases (95 atoms): 322 s on 8 vCPUs (AMD EPYC).", "r²SCAN single points in our DFT code, with a search for lower electronic states and Berry phases (95 atoms): 391 s on 8 vCPUs (AMD EPYC 9755).", "PBEsol single points in our DFT code, with a search for lower electronic states and Berry phases (95 atoms): 97 s on 8 vCPUs (AMD EPYC 9755).", "LDA single points in our DFT code, with a search for lower electronic states and Berry phases (95 atoms): 108 s on 8 vCPUs (AMD EPYC 9755)."]}